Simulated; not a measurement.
{"formula": "Ba2IrAuN", "space_group": "P4/mmm", "property": "Bader charges", "method": {"name": "r²SCAN+rVV10, with Bader's analysis of the density", "program": "our DFT code", "known_error": "In our tests on over 100 crystals, our DFT code's and VASP's mean charges of an element differed by 0.01 e in the median, and by about 0.3 e at most, in perchlorates, where our DFT code's match a calculation with all the electrons."}, "notes": ["A Bader charge is not an oxidation state: in a salt it's usually smaller, and in an alloy it also counts how the atoms share the space.", "Our own script averages the atoms' charges, and gives any maximum of the density on a bond between two like atoms of a non-metal or metalloid to those atoms.", "Electrons between the atoms, as in an electride, count as an atom's unless the density has a maximum there.", "The values leave out spin–orbit coupling."], "structure": {"cell": {"a": 5.722, "c": 3.76}, "sites": [["Ba", "2e", 0, 0.5, 0.5], ["Ir", "1a", 0, 0, 0], ["Au", "1c", 0.5, 0.5, 0], ["N", "1b", 0, 0, 0.5]], "relaxed_in": "r²SCAN+rVV10", "starting_structure": "a calculated one from the Open Quantum Materials Database"}, "values": {"mean_charges_e": {"Ba": 1.29, "Ir": -0.29, "Au": -1.01, "N": -1.29}, "mean_basin_volumes_Å3": {"Ba": 25.2, "Ir": 26.9, "Au": 33.6, "N": 12.1}}, "ground_state": {"method": "r²SCAN+rVV10", "program": "our DFT code", "energy_above_hull_meV_per_atom": 0, "magnetic_order": "none"}, "run_times": {"this_property": ["Our DFT code, r²SCAN+rVV10 single point with Bader charges (5 atoms, 648 k-points): 20 s on 4 vCPUs (AMD EPYC)."]}}